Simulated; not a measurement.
{"formula": "Na2Er2B2TeO10", "space_group": "P2_1/c", "property": "large polarons", "method": {"name": "r²SCAN, by Fröhlich's model and Feynman's solution of it, from the band masses, the Born charges and the vibrations at Γ", "program": "our DFT code", "known_error": "In our tests on six simple semiconductors and halides, the electrons' coupling lay within 20% of the value that follows from measurements in five (listed by Devreese, arXiv:cond-mat/0004497) and was half of it in CuCl (whose measured phonon we took from memory), and holes, edges of d or f bands and compounds of Pb, Bi or Po weren't tested; none of those tests used our PAW files with 4f in the core."}, "notes": ["Spin–orbit coupling is left out. Where an edge is made of the levels of Te, other than s levels, it can change that carrier's mass severalfold, and the other values change with the mass.", "With 4f held in the core, the band edges are those of the other electrons, and the real crystal may have a 4f level between them.", "Masses are in electron masses, at the polar phonons' energy from each band edge, and α is the Fröhlich coupling. The model leaves out short-range forces, which can trap a carrier whatever its α.", "Here k is in the reciprocal vectors of the cell that is given.", "The remaining notes are on the crystal's structure and ground state.", "Er is calculated as trivalent, with its 4f electrons held in the core, so their moment and levels are left out. Its PAW file is pslibrary's, regenerated with an added f projector that was set by agreement with VASP.", "The gap in r²SCAN is usually too narrow, but the 4f levels that are left out, above all Pr's and Tb's, can really lie inside a wide gap, and make the real one narrower still.", "The ground state's values with spin–orbit coupling are our DFT code's without it, plus the changes that VASP finds in r²SCAN, since our DFT code can't add it with our PAW files that hold 4f electrons in the core."], "caution": "Some of these results are doubtful; see the notes after them.", "values": {"electron_frohlich_coupling": 2.7, "electron_polaron_binding_meV": 172, "electron_polaron_mass_m_e": 1.2, "hole_frohlich_coupling": 12.1, "hole_polaron_binding_meV": null, "hole_polaron_mass_m_e": null, "mean_longitudinal_polar_phonon_meV": 61}, "structure": {"cell": {"a": 6.267, "b": 9.862, "c": 6.685, "beta": 103.7}, "sites": [["Na", "4e", 0.414, 0.1106, 0.8308], ["Er", "4e", 0.1263, 0.6667, 0.0225], ["B", "4e", 0.3372, 0.0998, 0.372], ["Te", "2a", 0, 0, 0], ["O", "4e", 0.006, 0.1508, 0.8219], ["O", "4e", 0.1609, 0.6167, 0.3628], ["O", "4e", 0.1975, 0.0609, 0.4905], ["O", "4e", 0.2915, 0.0615, 0.1622], ["O", "4e", 0.4794, 0.6726, 0.0542]], "relaxed_in": "r²SCAN", "starting_structure": "a measured one from the Crystallography Open Database"}, "ground_state": {"method": "r²SCAN", "program": "our DFT code", "energy_above_hull_meV_per_atom": 0, "magnetic_order_without_4f_moments": "none"}, "notes_on_the_results": {"notes": ["ε∞ is 3.18 and ε₀ is 9.49, and 1/ε∞ − 1/ε₀, as a mean over directions, is 0.209. The longitudinal polar modes that screen most lie between 26 and 155 meV. One mean stands for them only roughly.", "Electrons, at Γ: the conductivity mass is 0.68, and α uses ⟨√m⟩² = 0.68. Summed over the polar modes, α is 2.70, and with a mean phonon of 61 meV the length √(ħ/2mω) is 9.5 Å. The polaron is bound by 172 meV, and its mass is 1.2.", "Holes, at the zone-boundary point k = (0, 0.5, 0.5): the conductivity mass is 9.5, and α uses ⟨√m⟩² = 14, over 2 bands. Summed over the polar modes, α is 12.11, and with a mean phonon of 61 meV the length √(ħ/2mω) is 2.1 Å. The polaron is bound by 1130 meV, and its mass is 4200. The bands' mixing, which is left out, would make the polaron heavier. By direction and band, the masses run from about 5.2 to 86 or more, so one mass stands for them only roughly. The polaron's binding and mass count as no value, since so strongly coupled a carrier may well trap itself and hop, which a large polaron's model doesn't describe."]}, "run_times": {"this_property": ["Our DFT code, r²SCAN DFPT Γ-point phonons, permittivity and Born charges with their ground state (34 atoms, 24 k-points, 32-point k-mesh for the field's response in a reduced basis): 15 min on 16 vCPUs (AMD EPYC).", "Our DFT code, r²SCAN single point with band energies, 2 runs (34 atoms, 24 k-points, bands at 105 k-points): 19 to 21 s each on 16 vCPUs (AMD EPYC).", "Together these used 4.2 vCPU-hours."]}}